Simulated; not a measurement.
{"formula": "LuCo3", "space_group": "R-3m", "property": "band gap", "method": {"name": "HSE06, without phonons or spin–orbit coupling", "program": "dft", "known_error": "In our tests HSE06 closed several narrow gaps, of up to 0.3 eV, and an optical one of 0.75 eV. A zero can also be false where the real crystal has a lower symmetry."}, "notes": ["The remaining notes are on the crystal's structure and ground state.", "r²SCAN puts the magnetic metals Cr, Fe and Co too low in energy beside many of their compounds, so one that has been made can seem unstable, most of all where that element is among its competing phases.", "r²SCAN can give a metal moments that are too large, or that the real one lacks, and can choose the wrong order."], "values": {"band_gap_eV": 0.0}, "structure": {"cell": {"a": 4.969, "c": 23.593}, "sites": [["Lu", "3a", 0, 0, 0], ["Lu", "6c", 0, 0, 0.1416], ["Co", "3b", 0, 0, 0.5], ["Co", "6c", 0, 0, 0.3307], ["Co", "18h", 0.1678, 0.8322, 0.251]], "relaxed_in": "r²SCAN", "starting_structure": "a calculated one from the Materials Project"}, "ground_state": {"method": "r²SCAN", "program": "dft", "energy_above_hull_meV_per_atom": 12, "band_gap_eV": 0.0, "magnetic_order": "ferromagnetic"}, "notes_on_the_results": {"notes": ["Neither spin has a gap at the Fermi level in HSE06."]}, "run_times": {"this_property": ["HSE06 single point with band energies (12 atoms, 108 k-points, bands at 12 k-points, spin-polarised): 13 min on 16 vCPUs (AMD EPYC).", "HSE06 single point, with its SCF unconverged, 2 runs (12 atoms, 108 k-points, spin-polarised): 1.9 to 4.5 min each on 16 vCPUs (AMD EPYC).", "Together these used 5.2 vCPU-hours."]}}